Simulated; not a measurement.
{"formula": "NbRuPtGa", "space_group": "I-4m2", "property": "optical response and colour of a metal", "method": {"name": "r²SCAN", "program": "dft", "known_error": "In our tests on 21 metals, its reflectance near 633 nm missed the measured one by 4 percentage points in the median, but by 19 to 28 in copper, TiN and AuAl₂, and in an earlier test by 38 in VN."}, "notes": ["The spectrum is that of independent particles, without local fields or spin–orbit coupling. The free electrons' damping isn't calculated, but taken as 0.1 eV. The transitions between bands are smeared by 0.1 eV, and their lifetimes, which would smooth peaks and dips, are left out.", "A reflectance is a flat surface's at normal incidence, and the colour is that of its mirror reflection in daylight. They and ε are means over polarisations. The film is free-standing and has that mean ε, and the sunlight is AM1.5G. The sphere is far smaller than the wavelength, and a value for a range is a mean over photon energy. The dip is the lowest clear local minimum from 390 to 750 nm, and its place is only rough.", "The lowest plasmon is taken as the first energy at which ε₁ rises through zero with an ε₂ under 2, or under 5 if that zero is sharp. The strongest peak of energy loss can lie far higher. Over 8 eV ε₁ often grazes zero, so the plasmon can be many eV wide, and another zero could have counted. Its energy hasn't been tested against measurement."], "structure": {"cell": {"a": 4.016, "c": 7.488}, "sites": [["Nb", "2a", 0, 0, 0], ["Ru", "2c", 0, 0.5, 0.25], ["Pt", "2d", 0, 0.5, 0.75], ["Ga", "2b", 0, 0, 0.5]], "relaxed_in": "r²SCAN", "starting_structure": "a calculated one from the Alexandria database"}, "values": {"unscreened_plasma_energy_of_free_electrons_eV": 2.24, "least_unscreened_plasma_energy_over_polarisations_eV": 1.7, "polarisation_of_plasmon_and_onset": "along c", "lowest_plasmon_eV": 15.15, "interband_onset_eV": null, "reflectance_percent": {"450 nm": 56, "550 nm": 55, "633 nm": 53, "650 nm": 53}, "permittivity_at_633_nm": {"ε1": 13, "ε2": 26}, "dip_in_reflectance": {"wavelength_nm": 630, "reflectance_percent": 53}, "interband_ε2": {"0.5 eV": 53, "0.75 eV": 49, "1 eV": 35, "1.25 eV": 29, "1.5 eV": 37, "2 eV": 26, "3 eV": 25, "5 eV": 11}, "colour_CIELAB": {"L*": 79, "a*": -1, "b*": -1, "C*": 1}, "sunlight_absorbed_by_an_opaque_piece_percent": 43, "daylight_through_a_10_nm_film_percent": 15, "width_of_hyperbolic_range_eV": 0.0, "absorption_of_a_small_sphere_in_water_um2_per_um3": {"400 to 700 nm": 8.3, "700 to 1350 nm": 3.1}, "mean_interband_ε2_from_800_to_2500_nm": 40}, "ground_state": {"method": "r²SCAN", "program": "dft", "energy_above_hull_meV_per_atom": 89, "magnetic_order": "none"}, "notes_on_the_results": {"notes": ["The free electrons' plasma energy is 2.24 eV (1.7 across c and 3.0 along c). The plasmon is given for light polarised along c, where the crystal conducts best. That polarisation's ε₁ first rises through zero at 0.27 eV, but with an ε₂ of 56 that is too damped to count as a plasmon. The lowest zero that is sharp, or has little loss, is the plasmon at 15.15 eV.", "Up to 8 eV, the mean ε₂ of the transitions between bands has local peaks of 57 at 0.6 eV and 37 at 1.5 eV. For light polarised along c, the ε₂ of the transitions between bands is already over 1 at 0.3 eV, the lowest energy that is looked at, so no onset is given. A clear window, in which it stays under 1 just above the plasmon, is looked for only where the plasmon lies under 5 eV.", "At 633 nm, depending on the polarisation, it reflects 54% across c and 51% along c, a contrast of 4 points by the unrounded values.", "The absorption of a small sphere of it in water has no strong, clear peak between 0.5 and 5 eV, but rises to 48 μm² per μm³ by 5 eV. The sphere's plasmon needs ε₁ near −3.5 and a small ε₂.", "From 3.37 eV to 3.73 eV, ε₁ is negative for one polarisation and positive for another, and that is the widest of several such stretches. But to count as hyperbolic it has to be larger in size than ε₂ in both, and no such range is 0.05 eV wide. Within that stretch it comes nearest at 3.61 eV, where ε is 2.3 + 22i across c and −2.6 + 25i along c."]}, "run_times": {"this_property": ["r²SCAN single point with independent-particle optics (4 atoms, 972 k-points, 486-point k-mesh for the optics, 66 bands, k·p interpolation between the k-points): 35 s on 4 vCPUs (AMD EPYC)."]}}